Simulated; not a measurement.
{"formula": "Sc6RuGa2", "space_group": "P-62m", "property": "magnetic moments under pressure", "method": {"name": "r²SCAN, from cells of slightly less and more volume with the shape and atoms relaxed, at 0 K", "program": "dft", "known_error": "In our tests of r²SCAN on three strongly magnetic metals, the net moment's fall with pressure was within 12% of the measured one in two of them, but three times too small in YFe₂, and in 29 crystals whose d ln m/d ln V was 1 or more, another meta-GGA found no magnetic order in half, and typically differed by a factor of two in the rest."}, "caution": "The crystal's structure or ground state is in some doubt; see the notes after the results.", "structure": {"cell": {"a": 7.621, "c": 3.712}, "sites": [["Sc", "3f", 0.4006, 0, 0], ["Sc", "3g", 0.7498, 0, 0.5], ["Ru", "1a", 0, 0, 0], ["Ga", "2d", "1/3", "2/3", 0.5]], "relaxed_in": "r²SCAN", "starting_structure": "a calculated one from the Alexandria database"}, "values": {"log_moment_slope_with_log_volume": 0.81, "hydrostatic_bulk_modulus_GPa": 79.9}, "ground_state": {"method": "r²SCAN", "program": "dft", "energy_above_hull_meV_per_atom": 35, "magnetic_order": "ferromagnetic", "kind_of_order_is_decided_in_this_method": false}, "notes_on_the_results": {"notes": ["With 2% less and more volume (steps of 0.02 in ln V), and the shape and atoms relaxed, in the same magnetic order, the pressure changes by +1.66 and −1.54 GPa, which is a bulk modulus of 79.9 GPa. Each 1% of volume changes a by 0.31% and c by 0.38%.", "The integral of the spin density's size, which is 0.18 μB per atom, changes by −1.70% when squeezed and by +1.55% when stretched, so d ln m/d ln V is 0.81. The net moment changes by +0.011 and −0.009 μB per formula unit.", "The remaining notes are on the crystal's structure and ground state.", "The magnetic order is undecided, since the lowest states are too close to rank with confidence. DFT often gives a metal weak moments that the real one lacks, so this one's may not be real."]}, "run_times": {"this_property": ["r²SCAN relaxation in a fixed cell, 7 runs (9 atoms, 637 k-points, spin-polarised): from 29 s (1 step) to 57 s (3 steps) on 16 vCPUs (AMD EPYC), summing to 4.8 min."]}}